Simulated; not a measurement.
{"formula": "NbVIr2", "space_group": "P4/mmm", "property": "plasma frequency and Fermi velocity", "method": {"name": "r²SCAN", "program": "The DFT code and BoltzTraP2 26.3.1", "known_error": "In our tests on 28 metals, its plasma frequencies missed the measured ones by 13% in the median and were mostly too high, most of all in the magnets Fe and FeSn, at 1.7 and 2.6 times the measured."}, "notes": ["BoltzTraP2 interpolated the bands from 7189 irreducible k-points. The sums over the Fermi surface are at 300 K, without spin–orbit coupling, averaged over magnetic domains. The plasma frequency is Drude's, unscreened. All electrons are taken to have one mean free path λ, which isn't calculated. Correlations that make electrons heavier are left out.", "These are the figures of the magnetic order that is given, and can change much with that order.", "The remaining notes are on the crystal's structure and ground state.", "r²SCAN can give a metal moments that are too large, or that the real one lacks, and can choose the wrong order."], "caution": "The crystal's structure or ground state is in some doubt; see the notes after the results.", "structure": {"cell": {"a": 2.827, "c": 7.396}, "sites": [["Nb", "1a", 0, 0, 0], ["V", "1b", 0, 0, 0.5], ["Ir", "2h", 0.5, 0.5, 0.2736]], "relaxed_in": "r²SCAN", "starting_structure": "a calculated one from the Alexandria database"}, "values": {"plasma_frequency_eV": 4.85, "rms_fermi_velocity_1e5_m_per_s": 5.0, "resistivity_times_mean_free_path_1e-16_ohm_m2": 11.6, "lowest_plasma_frequency_eV": 3.28, "highest_plasma_frequency_eV": 5.47, "resistivity_times_mean_free_path_along_best_axis_1e-16_ohm_m2": 9.19, "resistivity_times_mean_free_path_along_worst_axis_1e-16_ohm_m2": 24.9}, "ground_state": {"method": "r²SCAN", "program": "dft", "energy_above_hull_meV_per_atom": 8, "magnetic_order": "antiferromagnetic"}, "notes_on_the_results": {"notes": ["The plasma frequency is 5.47 eV in the ab plane and 3.28 along c, with a root mean square of 4.85. On their own k-mesh, these sums have 0.53 states per eV and atom at the Fermi level.", "The resistivity times λ is 9.19 × 10⁻¹⁶ Ω m² in the ab plane and 24.9 along c, with a harmonic mean of 11.6.", "The remaining notes are on the crystal's structure and ground state.", "In its magnetic order, a distortion shifts atoms by up to 0.04 Å, which is averaged out in the structure that is given."]}, "run_times": {"this_property": ["r²SCAN single point with band energies, 41 runs (16 atoms, 864 k-points, spin-polarised): from 76 s (bands at 202 k-points) to 2.2 min (bands at 320 k-points) on 16 vCPUs, summing to 67 min.", "BoltzTraP2, band interpolation and Boltzmann transport, 5 runs (16 atoms): from 9 s (32 bands, 72 irreducible k-points) to 79 s (36 bands, 2,728 irreducible k-points) on 4 vCPUs (AMD EPYC), summing to 2.3 min.", "BoltzTraP2, band interpolation and Boltzmann transport (16 atoms, 36 bands, 7,189 irreducible k-points): 3.2 min on 32 vCPUs (AMD EPYC).", "Together these used 20 vCPU-hours."]}}